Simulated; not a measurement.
{"formula": "CdZn3Se4", "space_group": "P-43m", "property": "point defect", "of": {"defect": "Zn vacancy"}, "method": {"name": "HSE06 supercell at one k-point, with the atoms held where r²SCAN left them after a search in PBEsol, and corrected for its size", "program": "VASP 6.6.1, with our DFT code for the band gap and the permittivities, and pydefect 0.10.1 for the correction", "known_error": "This sort of defect wasn't checked systematically, but donors' levels deeper than 0.1 eV were 0.3 eV from measured ones on average, and anion vacancies' 0.5 eV; it binds localised holes less deeply than our study in r²SCAN, by up to 2 eV in the widest gaps."}, "notes": ["At a charge of 0 or above, the vacancy's holes can bond the anions around it in many ways. So further starting structures brought those anions together, or moved one towards the empty site. The most promising new structures, if any, were also relaxed in r²SCAN, and count where it finds them clearly lower. A still lower one isn't ruled out.", "The remaining notes are on the crystal's structure and ground state.", "The gap in r²SCAN is typically 20 to 30% too narrow, by our tests."], "caution": "Some of these results are doubtful; see the notes after them.", "values": {"host_band_gap_eV": 2.1, "stable_charges": [2, 0, -2], "further_charges_may_be_stable": true, "transition_levels": [{"charges": "+2/0", "above_valence_band_eV": 0.42, "below_conduction_band_eV": 1.67}, {"charges": "0/-2", "above_valence_band_eV": 0.7, "below_conduction_band_eV": 1.4}]}, "structure": {"cell": {"a": 5.783}, "sites": [["Cd", "1a", 0, 0, 0], ["Zn", "3c", 0, 0.5, 0.5], ["Se", "4e", 0.2615, 0.2615, 0.2615]], "relaxed_in": "r²SCAN", "starting_structure": "a calculated one from the Materials Project"}, "ground_state": {"method": "r²SCAN", "program": "our DFT code", "energy_above_hull_meV_per_atom": 14, "magnetic_order": "none"}, "notes_on_the_results": {"notes": ["Charges from +4 to −2 were calculated, in a supercell of 48 atoms whose images lie 10.0 Å apart. There, at one mean-value k-point, away from Γ, VASP relaxed 32 defect structures with PBEsol, and then, with r²SCAN, the best at each charge that the defect held. A relaxation stops, often at its first step in the second functional, once it is predicted to gain under 4 meV more in the first or 8 meV in the second, and that gain is counted. One that runs out of steps may have up to 50 meV left. The size correction (after Kumagai and Oba) uses a static permittivity of 9.7.", "VASP then ran HSE06 on five of the defect's structures and on the perfect cell, with the atoms held. Those are the states that were stable in r²SCAN or might become so, and the hybrid hasn't tested any other charge. The valence-band top is the perfect cell's highest level, moved by r²SCAN's step from its k-point to the true top, and the gap of 2.1 eV is HSE06's by our DFT code.", "As the Fermi level rises through the gap, the defect's charge goes from +2 to 0, then −2. (+2/0) lies 0.42 eV above the valence-band top and 1.67 eV below the conduction-band bottom. It takes more than one electron at once, and there the charge +1 lies at most 0.42 eV higher (which is what a free hole adds to the charge of 0), so the size of any negative U isn't known. (0/−2) lies 0.70 eV above the valence-band top and 1.40 eV below the conduction-band bottom. It takes more than one electron at once, but there the charge −1 lies 0.00 eV higher, so near that a negative U isn't shown.", "Counting from the valence-band top, the study from r²SCAN's energies, in the same gap, has (+2/−1) unsettled at 0.30 eV; (−1/−2) at 0.95 eV. That study's energy at a charge of −1 isn't plain r²SCAN's, whose self-interaction tends to spread a carrier. The trapped hole's energy is taken from its orbital, as calculated in the same structure without that carrier.", "At a charge of −2, its 4 nearest Se (at first 2.47 Å away) move about 0.1 Å inwards. At a charge of 0, its 4 nearest Se (at first 2.47 Å away) move by 0.1 to 0.6 Å inwards, and two Se have formed a bond of 2.41 Å. At a charge of +2, one Se atom nearby moves 3.1 Å, into the empty site, and then has 3 Se at 2.51 to 2.70 Å.", "With self-interaction taken out, the study in r²SCAN traps a hole 0.95 eV from the valence-band top, at a charge of −1. Methods can differ by half an eV or more on such a carrier, even on one structure.", "At a charge of +2 it has in effect become Se on Zn's site beside a vacancy of Se. No barrier to that change was calculated, so a plain vacancy may persist, with other levels. Only the nearest neighbours are listed, so longer bonds may be left out.", "The remaining notes are on the crystal's structure and ground state.", "Learned potentials relaxed some other structures of this formula and put them higher, and DFT didn't calculate them, so one may still be lower."]}, "run_times": {"this_property": ["Our DFT code, r²SCAN single point (8 atoms, 54 k-points): 6 s on 4 vCPUs (Intel Xeon).", "Our DFT code, HSE06 single point (8 atoms, 54 k-points): 16 s on 16 vCPUs (Intel Xeon).", "Our DFT code, r²SCAN single point with band energies (8 atoms, 5×5×5 k-mesh, bands at 4 k-points): 6 s on 4 vCPUs (Intel Xeon).", "Our DFT code, r²SCAN DFPT Γ-point phonons, permittivity and Born charges with their ground state (8 atoms, 5×5×5 k-mesh, 7×7×7 k-mesh for the density and further k-points of its own for the field's response): 54 s on 16 vCPUs (Intel Xeon).", "pydefect, finite-size charge corrections, 42 runs: 2 to 4 s each on 4 vCPUs, summing to 99 s.", "Its runs, timed or not, include those on the perfect crystal, and the semilocal search for the defect's structures."]}}